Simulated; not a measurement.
{"formula": "NpS3", "space_group": "P2_1/m", "property": "magnetic ground state among collinear orders", "method": {"name": "r²SCAN+rVV10", "program": "dft", "known_error": "On compounds of Ce, Yb and the actinides in our tests, it told rightly whether a magnet has a net moment or is an antiferromagnet in 29 of 41, and gave moments to 30 of 43 that have no magnetic order."}, "notes": ["The moments are spins alone, and a site's is that within a sphere whose radius is about 0.4 of its atom's shortest bond.", "A label such as S3 counts that element's sites, in the structure's order.", "The values with spin–orbit coupling rest on a further run, with no atom moved and the spins started along c. All the others leave it out. A small change in an actinide's spin doesn't show that the coupling matters little.", "The polarisation is averaged over about 0.1 eV.", "A partly filled 5f shell has several states in r²SCAN, and a calculation can end in one that is up to 0.1 eV per atom above the lowest, with another gap and another ranking of the magnetic orders. An order of the 5f electrons can distort a crystal far more here than it really does: in our tests it strained a cubic one by 3.5%.", "The moments on neptunium are the spins alone, without the orbital moment, which opposes the spin and is usually as large or larger. The real moments on neptunium, and their order, may be quite different, or they may vanish.", "r²SCAN+rVV10 can give a metal moments that are too large, or that the real one lacks, and can choose the wrong order."], "caution": "Some of these results are doubtful; see the notes after them.", "structure": {"cell": {"a": 5.351, "b": 4.006, "c": 8.917, "beta": 97.39}, "sites": [["Np", "2e", 0.2172, 0.25, 0.3459], ["S", "2e", 0.0199, 0.25, 0.8313], ["S", "2e", 0.6368, 0.25, 0.8391], ["S", "2e", 0.7362, 0.25, 0.4392]], "relaxed_in": "r²SCAN+rVV10", "starting_structure": "a calculated one from the Alexandria database"}, "values": {"magnetic_order": "ferromagnetic", "kind_of_order_is_decided_in_this_method": false, "net_moment_μB_per_formula_unit": 3.0, "magnetisation_T": 0.37, "site_moments_μB": {"Np": 2.97, "S3": -0.07, "S2": -0.04, "S1": -0.04}, "spin_polarisation_at_fermi_level_percent": 100, "whole_band_gap_of_the_insulating_spin_eV": 2.06, "with_spin_orbit": {"sizes_of_spin_moments_μB": {"Np": 2.8}, "net_spin_moment_μB_per_formula_unit": 2.87}, "without_it_on_the_same_k_points": {"sizes_of_spin_moments_μB": {"Np": 2.97}, "net_spin_moment_μB_per_formula_unit": 3.0}, "list_of_orders_from_another_structure_or_filling": [{"order": "spins opposed in none of the Np–Np pairs at 4.00 Å, half at 4.28 Å, all at 5.41 Å and all at 6.65 Å", "energy_meV_per_magnetic_atom": -70}, {"order": "spins opposed in none of the Np–Np pairs at 4.00 Å, half at 4.28 Å, all at 5.41 Å and none at 6.65 Å", "energy_meV_per_magnetic_atom": -69}, {"order": "spins opposed in none of the Np–Np pairs at 4.00 Å, all at 4.28 Å, none at 5.41 Å and all at 6.65 Å", "energy_meV_per_magnetic_atom": -66}, {"order": "spins opposed in none of the Np–Np pairs at 4.00 Å, all at 4.28 Å, none at 5.41 Å and none at 6.65 Å", "energy_meV_per_magnetic_atom": -65}, {"order": "parallel spins", "energy_meV_per_magnetic_atom": 0}]}, "ground_state": {"method": "r²SCAN+rVV10", "program": "dft", "energy_above_hull_meV_per_atom": 0}, "notes_on_the_results": {"notes": ["By their coarse meshes of k-points, the list's energies can be several meV off.", "The crystal's relaxation began in space group Cmcm with 8 atoms in the primitive cell, and didn't keep that symmetry.", "The magnetic order is undecided, since an order that lay near or below parallel spins in rougher runs has no final run on this structure. The values are for the lowest that has one. The pairs that S bridges at over 140° are Np–S–Np at 5.35 Å (146°).", "This is the lowest state found from nine collinear starts. The list's distances and energies, per Np, are from rougher runs with fewer k-points, on the structure to which parallel spins first relaxed. With the two compared states relaxed and with the full k-points, the best other state lies 8.9 meV per Np higher. The gap depends on the magnetic order: on the k-points of the final runs in r²SCAN+rVV10, an order with opposed spins at +8.9 meV per Np has a gap of about 0.5 eV, where the given order has none. The list leaves out further states, from −11.8 up.", "Parallel spins gain 117 meV per Np by a distortion that changes the crystal's symmetry, to which an opposed order led. Much of that gain may come from another filling of the f orbitals, and not from the atoms' moves.", "Another order, which lay 11.8 meV per Np below parallel spins in the rougher runs, has no final run on this state's structure. So their lead may be smaller.", "The list is from before parallel spins gained 117 meV per Np, so its differences hold much of that gain, and aren't couplings of the spins.", "It is a half-metal, with its gap in the minority spin. r²SCAN puts the filled 5f levels of neptunium too high and the empty ones too low, which can close a gap, and then makes its magnetic order and spin polarisation unreliable.", "The ground state's bands, in r²SCAN+rVV10, touch or overlap only slightly, and that functional can close a real gap."]}}